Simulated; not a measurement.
{"compound": "Al(hfac)3", "formula": "C15H3AlF18O6", "g_per_mol": 648.1, "ligands_with_charges_guessed_from_their_bond_lengths": {"hfac": "FC(F)(F)C(=O)C=C([O-])C(F)(F)F, bound by 2 O in the start"}, "crystal": "This packing is hypothetical. The start is the measured structure of Cr(hfac)3 (at 91 K, Philip G. Jessop et al., 2002, doi:10.1021/ic020057h; COD 4318157), with its Cr replaced by Al. A real crystal of the compound, if there is one, may pack or join in another way, which would probably make it less volatile. As it's used here, it's in P2_1/c and is made of molecules, with 4 C15H3AlF18O6 in a primitive cell.", "method": "Plane-wave PAW DFT in VASP 6.6.1, at 520 eV, without spin–orbit coupling. rev-vdW-DF2 relaxed the crystal, with its cell and in its starting symmetry unless a mode at Γ proved clearly unstable, and the free molecule. r²SCAN-D4, r²SCAN+rVV10 and, in all but the dearest crystals, PBE0-D4 are single points on those structures. The compound is taken to stay this crystal and to evaporate whole: melting, other crystal forms, the loss of a ligand and decomposition weren't calculated, so a value doesn't show that it can be sublimed. Each molecule is in a cube that keeps it over 9 Å from its images, with a dipole correction. The crystal's k-mesh is 2×2×1 for its energies, in a primitive cell of 8.8×12.9×18.9 Å, and repeats over at least 10.5 Å for its relaxation. PBE0's exact exchange is cut off at 7 Å in both phases. No larger or smaller molecule was tried in the vapour. Every method shares rev-vdW-DF2's harmonic vibrations. The crystal has no thermal expansion or disorder, which overstates the entropy of sublimation and the pressure. The gas is ideal, with one conformer and any mirror image. Above its melting point the real pressure is the liquid's, which is lower. The vibrations come from finite differences, of 0.007 Å in the gas and 0.015 Å in the crystal, in a cell of 344 atoms at one k-point, with Phonopy and no dipole–dipole correction. Imaginary modes count as real, and none as under 8 cm⁻¹. By our own approximation, each group that can turn has a weak further spring, so that its entropy tends to a free rotor's and doesn't grow without limit.", "known_errors": ["In a check against measurements, rev-vdW-DF2 met our marks for enthalpies and temperatures, but missed our mark for changes between like compounds. They're mostly halides, carbonyls, cyclopentadienyls and β-diketonates, with no amide or alkoxide. Some vibrations, single points and gases' shapes were redone after its first scores.", "On 69 measured crystals the enthalpy's mean error was 13% in rev-vdW-DF2, 13% in r²SCAN-D4, 19% in r²SCAN+rVV10 and 11% in PBE0-D4, with biases of +8%, +3%, +17% and +3%. Part of that is the measurements', as two of one compound differ by 13% on average, in the 39 that have several. In rev-vdW-DF2 the change between 92 like pairs was off by 14 kJ/mol (81% of its mean size), with the right sign in 40 of the 53 changes of 10 kJ/mol or more.", "On 29, the kelvins at which a measured pressure is reached were off by 8%, 12%, 8% and 12%, in that order of methods, and the pressures by a mean 1.0, 1.6, 1.0 and 1.7 powers of ten. For the 16 metal-organics, hypothetical packings included, log10 of the calculated pressure over the measured one averaged +1.2, +1.9, +0.1 and +2.4, and 9 M(acac)3's entropies of sublimation were 12 to 20% too high, which r²SCAN+rVV10's high enthalpies offset.", "Hypothetical packings were off by 24% in 25 enthalpies and 15% in 6 temperatures, in rev-vdW-DF2. The worst temperature, ZrBr4's, was off by -44%.", "A second DFT program, our DFT code, repeated 44 early crystals' static energies on the same structures. It differed by a mean 1.5% in r²SCAN+rVV10, but was always lower in rev-vdW-DF2: by 4 to 7% for compounds with carbon, and by up to 18% for halides.", "In small crystals, 680 eV (six tested) or finer grids (five) moved the static energies by 0.6% at most. Another 3 Å on the least vacuum and the mesh's least repeat (eleven) moved them by up to 0.3%, or 2% in SbI3. A larger cell for the vibrations moved six crystals' entropies by up to 1.6%, and their lowest optical modes by up to 7%, but in 39 whose first cell had forces of over 0.04 eV/Å it moved the entropy by up to 6%, and in 17 of those a low mode by 10 to 58%. ", "For a random 30 early molecules of over 35 atoms, a longer search of the gas's shapes, from another seed, gained at most 0.6 kJ/mol (0.3% of the static energy). "], "spin": {"net_unpaired_electrons": "0", "about": "No other spin of the crystal's own molecule was calculated."}, "sublimation": [{"change": "Al(hfac)3, crystal → Al(hfac)3, gas", "static_energy_kJ_per_mol": {"rev-vdW-DF2": 120.9, "r²SCAN-D4": 123.0, "r²SCAN+rVV10": 153.8, "PBE0-D4": 101.9, "range": "51.9 kJ/mol, 42% of their mean size"}, "enthalpy_at_298_K_kJ_per_mol": {"rev-vdW-DF2": 115.6, "r²SCAN-D4": 117.7, "r²SCAN+rVV10": 148.5, "PBE0-D4": 96.6, "range": "51.9 kJ/mol, 43% of their mean size"}, "entropy_at_298_K_and_1_bar_J_per_mol_K": 313, "zero_point_change_kJ_per_mol": -3.9}], "vapour_pressure_over_the_crystal": {"°C": [0, 25, 50, 100], "log10_Pa": {"r²SCAN-D4": [2.3, 4.9], "r²SCAN+rVV10": [-7.0, -4.7, -2.6, 0.5], "PBE0-D4": [2.9, 4.4, 5.7, 7.8]}, "K_at_which_it_is_133_Pa_(1_Torr)": {"rev-vdW-DF2": 314, "r²SCAN-D4": 320, "r²SCAN+rVV10": 404, "PBE0-D4": 262, "range": "142 K, 44% of their mean size"}}, "parts_of_the_first_static_energy_kJ_per_mol": {"parting_the_rigid_molecules_in_rev-vdW-DF2": 127.9, "their_relaxing_in_the_gas_in_rev-vdW-DF2": -7.0, "the_D4_term_of_r²SCAN-D4": 77.5, "the_D4_term_of_PBE0-D4": 126.4}, "in_rev-vdW-DF2": {"mean_bonds_Å": {"relaxed_crystal": {"Al–O": 1.895}, "gas": {"Al–O": 1.892}}, "crystal": {"density_g_per_cm3": 2.02, "short_contacts_between_molecules_Å": {"F···C": 2.95, "F···H": 2.43, "F···F": 2.75, "Al···F": 4.01}, "lowest_optical_modes_at_Γ_cm-1": "12 16 18 19 25 26 26 26 27 27 28 31", "space_group": "P2_1/c", "hall_symbol": "-P 2ybc", "cell_Å_and_degrees": [8.766, 12.875, 20.578, 90.0, 113.434, 90.0], "fractional_sites": "Al 0.7523 0.9865 0.7761; F 0.6838 0.3145 0.8528; F 0.8412 0.2812 0.9644; F 0.9533 0.2950 0.8865; F 0.6255 0.8112 0.9369; F 0.6386 0.9454 0.0049; F 0.8681 0.8688 0.0108; F 0.6170 0.1112 0.5165; F 0.7865 0.9799 0.5623; F 0.8667 0.1389 0.5990; F 0.2276 0.1711 0.6569; F 0.1588 0.0388 0.5829; F 0.1930 0.0161 0.6938; F 0.3197 0.9505 0.8423; F 0.2670 0.8451 0.9146; F 0.3066 0.7827 0.8229; F 0.8195 0.6457 0.6510; F 0.6264 0.7609 0.5956; F 0.5993 0.6596 0.6765; O 0.8008 0.1173 0.8215; O 0.7219 0.9263 0.8536; O 0.7836 0.0423 0.6971; O 0.5223 0.0222 0.7350; O 0.9809 0.9485 0.8179; O 0.6979 0.8592 0.7262; C 0.7537 0.0773 0.9253; C 0.4986 0.0612 0.6181; C 0.9711 0.7957 0.7505; C 0.7900 0.1431 0.8794; C 0.7265 0.9716 0.9094; C 0.6692 0.0584 0.6357; C 0.4376 0.0466 0.6708; C 0.0497 0.8714 0.8014; C 0.7981 0.7960 0.7160; C 0.8188 0.2596 0.8968; C 0.7114 0.8983 0.9657; C 0.7348 0.0735 0.5775; C 0.2512 0.0670 0.6510; C 0.2381 0.8626 0.8452; C 0.7113 0.7138 0.6593; H 0.7509 0.1076 0.9741; H 0.4134 0.0790 0.5642; H 0.0433 0.7352 0.7391"}, "gas": {"Al(hfac)3": {"search": "The learned potential OrbMol-v2 relaxed 16 shaken starts, with any groups turned, and no other isomer tried. DFT relaxed the shape that it has in the crystal's start, and the potential's lowest. They ended within 0.3 kJ/mol. It was then relaxed again from a more symmetric shape nearby, which gained under 0.3 kJ/mol, if anything. They tied, so the one with more exact symmetry is kept, or else the lower.", "ligand_atoms_at_bonding_distance": "Al has 6 O", "dipole_D": 0.01, "symmetry_within_0.3_Å": {"symmetry_number": 6, "is_chiral": true}, "lowest_modes_cm-1": "6 6 11 16 17 17 19 19 21 23 25 25", "structure_Å": "Al 0.000 0.000 0.000; F -2.556 -3.379 1.745; F -1.184 -3.843 3.399; F -2.345 -1.978 3.427; F 3.762 -2.635 0.251; F 3.383 -3.312 2.306; F 3.971 -1.228 1.928; F -4.419 1.309 -2.548; F -3.118 2.879 -1.728; F -4.294 1.606 -0.375; F -1.065 -3.625 -2.593; F -2.078 -2.467 -4.163; F 0.106 -2.352 -3.951; F -0.378 3.238 3.245; F 1.502 2.203 3.726; F 1.548 4.190 2.788; F 2.749 4.122 -1.783; F 1.265 3.149 -3.079; F 3.149 2.121 -2.597; O -0.990 -1.143 1.137; O 1.610 -0.875 0.471; O -1.598 0.897 -0.469; O -0.234 -1.224 -1.424; O 0.240 1.204 1.439; O 0.972 1.140 -1.155; C 0.770 -2.505 1.997; C -2.274 -0.405 -2.350; C 1.505 2.910 0.352; C -0.560 -2.099 1.861; C 1.771 -1.843 1.283; C -2.394 0.638 -1.428; C -1.185 -1.276 -2.269; C 0.866 2.313 1.442; C 1.502 2.267 -0.888; C -1.671 -2.839 2.625; C 3.240 -2.268 1.447; C -3.578 1.616 -1.526; C -1.059 -2.443 -3.264; C 0.887 3.004 2.816; C 2.181 2.929 -2.098; H 1.023 -3.330 2.655; H -3.024 -0.539 -3.124; H 2.000 3.869 0.468"}}}, "doubts": ["Some of these results are doubtful; see the notes after them."], "notes_on_the_results": {"doubts": ["Free Al(hfac)3 has 3 modes under 15 cm⁻¹ in size. Unless it's only a group's turning, such a mode swings too far in the harmonic model, and each may overstate the pressure two to four times."]}, "run_times": ["r²SCAN single point on a molecule, to choose its spin, in VASP (43 atoms): 102 s on 16 vCPUs (AMD EPYC).", "rev-vdW-DF2 relaxation of a crystal and its cell in VASP (172 atoms): 4,353 s on 16 vCPUs (AMD EPYC).", "rev-vdW-DF2 force constants of a crystal by finite differences in VASP, 33 runs (344 atoms): 3,406 to 6,656 s each on 32 vCPUs (AMD EPYC, Intel Xeon).", "phonons and free energies from the force constants, in Phonopy (172 atoms): 8 s on 4 vCPUs (AMD EPYC).", "single points on a crystal, up to r²SCAN+rVV10, in VASP (172 atoms): 1,305 s on 16 vCPUs (AMD EPYC).", "single points on a crystal, up to PBE0, in VASP (172 atoms): 9,604 s on 32 vCPUs (AMD EPYC).", "rev-vdW-DF2 single point on a molecule in its crystal's shape, in VASP (43 atoms): 175 s on 16 vCPUs (AMD EPYC).", "a search of a molecule's shapes, with the learned potential OrbMol-v2 (43 atoms): 65 s on 8 vCPUs (AMD EPYC).", "rev-vdW-DF2 relaxation of a molecule in VASP, 3 runs (43 atoms): 1,424 to 3,353 s each on 16 vCPUs (Intel Xeon).", "rev-vdW-DF2 force constants of a molecule by finite differences in VASP, 2 runs (43 atoms): 2,203 to 2,681 s each on 16 vCPUs (AMD EPYC).", "single points on a molecule, up to r²SCAN+rVV10, in VASP (43 atoms): 843 s on 16 vCPUs (AMD EPYC).", "single points on a molecule, up to PBE0, in VASP (43 atoms): 1,350 s on 16 vCPUs (AMD EPYC)."]}